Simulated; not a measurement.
{"formula": "Sr2ZnBiP", "space_group": "P2_1/m", "property": "point defect", "of": {"defect": "interstitial H"}, "method": {"name": "HSE06 supercell at one k-point, with the atoms held where r²SCAN+rVV10 left them after a search in PBEsol, and corrected for its size", "program": "VASP 6.6.1, with our DFT code for the band gap and the permittivities, and pydefect 0.10.1 for the correction", "known_error": "Hydrogen's levels were 0.09 eV from measured ones on average in eight semiconductors."}, "notes": ["Charges from +1 to −1 were calculated, in a supercell of 50 atoms whose images lie 11.2 Å apart. There, at one mean-value k-point, away from Γ, VASP relaxed eleven defect structures with PBEsol, and then, with r²SCAN+rVV10, the best at each charge that the defect held. A relaxation stops, often at its first step in the second functional, once it is predicted to gain under 4 meV more in the first or 8 meV in the second, and that gain is counted. One that runs out of steps may have up to 50 meV left. The size correction (after Kumagai and Oba) uses a static permittivity of 13 to 20 by axis.", "Only its likeliest places were calculated, so a lower one may have been missed. Only the nearest neighbours are listed, so longer bonds may be left out.", "The remaining notes are on the crystal's structure and ground state.", "Without spin–orbit coupling, the gap in r²SCAN+rVV10 of a compound of Pb, Bi or Po can be far wider than the real one, as it is in PbTe and Bi₂Te₃.", "With spin–orbit coupling a gap in r²SCAN+rVV10 is usually too narrow, so it needn't be nearer the real one than the gap without."], "caution": "Some of these results are doubtful; see the notes after them.", "values": {"host_band_gap_eV": 0.84, "stable_charges": [1, -1], "further_charges_may_be_stable": true, "transition_levels": [{"charges": "+1/-1", "above_valence_band_eV": 0.1, "below_conduction_band_eV": 0.74}]}, "structure": {"cell": {"a": 7.585, "b": 4.484, "c": 9.378, "beta": 106.74}, "sites": [["Sr", "2e", 0.1946, 0.25, 0.3932], ["Sr", "2e", 0.2259, 0.25, 0.9733], ["Zn", "2e", 0.5191, 0.25, 0.74], ["Bi", "2e", 0.6938, 0.25, 0.3014], ["P", "2e", 0.8286, 0.25, 0.8235]], "relaxed_in": "r²SCAN+rVV10", "starting_structure": "a calculated one from the Alexandria database"}, "ground_state": {"method": "r²SCAN+rVV10", "program": "our DFT code", "energy_above_hull_meV_per_atom": 3, "magnetic_order": "none"}, "notes_on_the_results": {"notes": ["VASP then ran HSE06 on three of the defect's structures and on the perfect cell, with the atoms held. Those are the states that were stable in r²SCAN or might become so, and the hybrid hasn't tested any other charge. The valence-band top is the perfect cell's highest level, moved by r²SCAN's step from its k-point to the true top, and the gap of 0.8 eV is HSE06's by our DFT code. These values leave out spin–orbit coupling, which narrows the ground state's gap by 0.14 eV.", "As the Fermi level rises through the gap, the defect's charge goes from +1 to −1. (+1/−1) lies 0.10 eV above the valence-band top and 0.74 eV below the conduction-band bottom. It takes more than one electron at once, but there the charge 0 lies 0.09 eV higher by a hydrogen-like estimate, so near that a negative U isn't shown.", "Counting from the valence-band top, the study from r²SCAN+rVV10's energies, in the same gap, has (+1/0) at 0.00 eV; (0/−1) shallow, under 0.01 eV from the valence-band top by a hydrogen-like model.", "At a charge of +1, it has 1 P at 1.46 Å. At a charge of −1, it has 1 Zn at 1.70 Å and 1 Sr at 2.40 Å.", "In HSE06 some of the charge is in a band at a charge of 0, so that state is left out.", "A charge of 0 came out stable in r²SCAN, and here its energy is only an estimate, so the level that skips it may be false.", "The level (+1/−1) lies so near the valence-band top that the charge +1 may not be stable."]}, "run_times": {"this_property": ["Our DFT code, r²SCAN single point, 2 runs (10 atoms): 10 s (36 k-points) and 22 s (120 k-points) on 4 vCPUs (AMD EPYC).", "Our DFT code, r²SCAN single point with band energies (10 atoms, 72 k-points, bands at 134 k-points): 13 s on 16 vCPUs (AMD EPYC).", "Our DFT code, r²SCAN single point with band energies, 2 runs (10 atoms, 72 k-points): 16 s (bands at 16 k-points) and 16 s (bands at 15 k-points) on 4 vCPUs (AMD EPYC).", "Our DFT code, HSE06 single point with band energies (10 atoms, 50 k-points, bands at 1 k-point): 1.7 min on 16 vCPUs (AMD EPYC).", "Our DFT code, r²SCAN single point with band energies (10 atoms, 72 k-points, bands at 4 k-points): 19 s on 4 vCPUs (Intel Xeon).", "Our DFT code, r²SCAN DFPT Γ-point phonons, permittivity and Born charges with their ground state (10 atoms, 120 k-points, further k-points of its own for the field's response): 1.9 min on 16 vCPUs (AMD EPYC).", "pydefect, finite-size charge corrections, 13 runs: 2 s each on 4 vCPUs, summing to 26 s.", "Its runs, timed or not, include those on the perfect crystal, and the semilocal search for the defect's structures."]}}